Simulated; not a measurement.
{"formula": "MgCd2ZnSe4", "space_group": "I-4", "property": "point defect", "of": {"defect": "Li on Zn's site"}, "method": {"name": "DD-RSH-CAM supercell at one k-point, with the atoms held where r²SCAN+rVV10 left them after a search in PBEsol, and corrected for its size", "program": "VASP 6.6.1, with our DFT code for the band gap and the permittivities, and pydefect 0.10.1 for the correction", "known_error": "Four deep acceptors' levels were 0.4 to 1.2 eV deeper than measured."}, "notes": ["Charges from +1 to −1 were calculated, in a supercell of 48 atoms whose images lie 11.1 Å apart. There, at one mean-value k-point, away from Γ, VASP relaxed seven defect structures with PBEsol, and then, with r²SCAN+rVV10, the best at each charge that the defect held. A relaxation stops, often at its first step in the second functional, once it is predicted to gain under 4 meV more in the first or 8 meV in the second, and that gain is counted. One that runs out of steps may have up to 50 meV left. The size correction (after Kumagai and Oba) uses a static permittivity of 8.8.", "This Li has no valence electron left to give once the defect's charge is −1, so at +1 the further holes are on the host's atoms, some of which may have formed a new bond. Only the nearest neighbours are listed, so longer bonds may be left out.", "The remaining notes are on the crystal's structure and ground state.", "The gap in r²SCAN+rVV10 is typically 20 to 30% too narrow, by our tests."], "values": {"host_band_gap_eV": 2.85, "stable_charges": [1, -1], "transition_levels": [{"charges": "+1/-1", "above_valence_band_eV": 0.65, "below_conduction_band_eV": 2.2}]}, "structure": {"cell": {"a": 5.946, "c": 11.843}, "sites": [["Mg", "2a", 0, 0, 0], ["Cd", "2b", 0, 0, 0.5], ["Cd", "2c", 0, 0.5, 0.25], ["Zn", "2d", 0, 0.5, 0.75], ["Se", "8g", 0.2299, 0.2579, 0.8716]], "relaxed_in": "r²SCAN+rVV10", "starting_structure": "a calculated one from the Open Quantum Materials Database"}, "ground_state": {"method": "r²SCAN+rVV10", "program": "our DFT code", "energy_above_hull_meV_per_atom": 12, "magnetic_order": "none"}, "notes_on_the_results": {"notes": ["VASP then ran DD-RSH-CAM on two of the defect's structures and on the perfect cell, with the atoms held. Those are the states that were stable in r²SCAN or might become so, and the hybrid hasn't tested any other charge. The valence-band top is the perfect cell's highest level, moved by r²SCAN's step from its k-point to the true top, and the gap of 2.9 eV is DD-RSH-CAM's by our DFT code. DD-RSH-CAM's share of exact exchange falls from 100% at short range to 17% at long range, which is the inverse of the crystal's electronic permittivity, and is half way between at 0.4 Å.", "As the Fermi level rises through the gap, the defect's charge goes from +1 to −1. (+1/−1) lies 0.65 eV above the valence-band top and 2.20 eV below the conduction-band bottom. It takes more than one electron at once (negative U), and there the charge 0 lies 0.54 eV higher by a hydrogen-like estimate.", "Counting from the valence-band top, the study from r²SCAN+rVV10's energies, in HSE06's gap of 2.2 eV, has (+1/−1) at 0.16 eV. That puts (+1/−1) 2.07 eV below HSE06's conduction-band bottom.", "At a charge of −1, it has 4 Se at 2.49 Å, where Zn had 4 Se at 2.45 Å. At a charge of +1, it has 4 Se at 2.38 to 2.52 Å, where Zn had 4 Se at 2.45 Å, and lies 0.5 Å off the site, and 2 Se atoms have moved 0.8 Å off their sites."]}, "run_times": {"this_property": ["Our DFT code, r²SCAN DFPT permittivity and Born charges with their ground state (8 atoms, 75 k-points, further k-points of its own for the field's response): 2.8 min on 4 vCPUs (Intel Xeon Platinum 8375C).", "Our DFT code, RPA@r²SCAN dielectric matrix at one q-point with its ground state (8 atoms, 4 k-points, 873 empty bands, 150 eV screening cutoff): 25 s on 16 vCPUs (AMD EPYC).", "Our DFT code, DD-RSH-CAM single point (8 atoms, 4×4×4 k-mesh): 55 s on 16 vCPUs (AMD EPYC).", "Our DFT code, r²SCAN single point, 2 runs (8 atoms): 6 s (4×4×4 k-mesh) and 14 s (200 k-points) on 4 vCPUs.", "Our DFT code, r²SCAN single point with band energies, 3 runs (8 atoms): from 11 s (4×4×4 k-mesh, bands at 62 k-points) to 14 s (5×5×5 k-mesh, bands at 4 k-points) on 4 vCPUs, summing to 39 s.", "Our DFT code, HSE06 single point (8 atoms, 4×4×4 k-mesh): 39 s on 16 vCPUs (AMD EPYC).", "Our DFT code, r²SCAN DFPT Γ-point phonons, permittivity and Born charges with their ground state (8 atoms, 75 k-points, further k-points of its own for the field's response): 43 s on 16 vCPUs (AMD EPYC).", "pydefect, finite-size charge corrections, 8 runs: 2 to 3 s each on 4 vCPUs, summing to 18 s.", "Its runs, timed or not, include those on the perfect crystal, and the semilocal search for the defect's structures."]}}